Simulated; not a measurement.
{"formula": "C10H6BrNO2", "space_group": "P-1", "property": "spin–orbit splittings at the band edges", "method": {"name": "r²SCAN with spin–orbit coupling", "program": "dft", "known_error": "In our tests on 11 semiconductors with no atom heavier than tellurium, r²SCAN's split-off energies were typically 5% under the measured ones (in Carrier and Wei, arXiv:cond-mat/0403409), while its gaps are usually too narrow, and its spin splittings have had only one test against measurement (Sakano et al., arXiv:1205.3005)."}, "notes": ["The bands, and so the gap, were made self-consistent with spin–orbit coupling, with no atom moved.", "The crystal has an inversion, which with time reversal keeps every level twofold, so no band's spins are split.", "Coordinates of k are in the reciprocal axes of the conventional cell."], "caution": "The crystal's structure or ground state is in some doubt; see the notes after the results.", "values": {"r²SCAN_gap_without_the_coupling_eV": 1.82, "r²SCAN_gap_with_the_coupling_eV": 1.81, "valence_top_at": "near k = (0.48, 0.02, −0.04)", "conduction_bottom_at": "near k = (0.12, 0.46, 0.58)", "valence_spin_splitting_meV": 0, "valence_spin_splitting_coefficient_α_eV_Å": 0, "conduction_spin_splitting_meV": 0, "conduction_spin_splitting_coefficient_α_eV_Å": 0}, "structure": {"cell": {"a": 7.04, "b": 7.359, "c": 9.215, "alpha": 82.58, "beta": 74.35, "gamma": 90.09}, "sites": [["C", "2i", 0.0257, 0.0518, 0.2687], ["C", "2i", 0.073, 0.8141, 0.6478], ["C", "2i", 0.1192, 0.0768, 0.1195], ["C", "2i", 0.1542, 0.6987, 0.5718], ["C", "2i", 0.2439, 0.5655, 0.4812], ["C", "2i", 0.262, 0.3849, 0.5472], ["C", "2i", 0.3176, 0.6128, 0.3228], ["C", "2i", 0.3528, 0.256, 0.4579], ["C", "2i", 0.4075, 0.4842, 0.2332], ["C", "2i", 0.4253, 0.3076, 0.3018], ["H", "2i", 0.0291, 0.9161, 0.3307], ["H", "2i", 0.199, 0.972, 0.0581], ["H", "2i", 0.2072, 0.3482, 0.6692], ["H", "2i", 0.3094, 0.7522, 0.2714], ["H", "2i", 0.3703, 0.1179, 0.5079], ["H", "2i", 0.4652, 0.5214, 0.1121], ["O", "2i", 0.406, 0.7747, 0.9299], ["O", "2i", 0.461, 0.9821, 0.7323], ["N", "2i", 0.4743, 0.8254, 0.7927], ["Br", "2i", 0.1241, 0.3028, -0.0012]], "relaxed_in": "r²SCAN+rVV10", "starting_structure": "a measured one from the Crystallography Open Database"}, "ground_state": {"method": "r²SCAN+rVV10", "program": "dft", "energy_above_hull_meV_per_atom": 548, "magnetic_order": "none"}, "notes_on_the_results": {"notes": ["Without the coupling, neither edge is a threefold level that lies clear of the other bands, so no split-off energy is given.", "The remaining notes are on the crystal's structure and ground state.", "In our tests on crystals of molecules, so narrow a gap in r²SCAN+rVV10 was typically 25 to 40% narrower than HSE06's, which may itself be too narrow."]}, "run_times": {"this_property": ["r²SCAN single point, 2 runs (40 atoms): 8 s (24 k-points) and 19 s (96 k-points) on 16 vCPUs (Intel Xeon).", "r²SCAN single point with band energies, 3 runs (40 atoms, 24 k-points): from 16 s (bands at 45 k-points) to 24 s (bands at 107 k-points) on 16 vCPUs (Intel Xeon), summing to 62 s.", "r²SCAN+SOC single point with band energies (40 atoms, 24 k-points, with a search for the band edges over many further k-points): 34 s on 16 vCPUs (Intel Xeon).", "Together these used 33 vCPU-minutes."]}}